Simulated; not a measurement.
{"formula": "Cd3P2", "space_group": "P4_2/nmc", "property": "relaxed structure and ground state", "method": {"name": "r²SCAN", "program": "VASP 6.6.1", "in_general": "The crystal is relaxed with density functional theory in VASP, a plane-wave PAW code, using r²SCAN, a meta-GGA functional, with spin. DFT starts from a learned potential's guess (PET-MAD or PET-OMat) where that lies near the starting structure, and from the starting structure too where the guess goes far. A few collinear magnetic orders are tried wherever a moment survives, and the relaxation keeps the starting symmetry unless such an order lowers it. All this is at 0 K, for perfectly ordered crystals, without zero-point energy, spin–orbit coupling, a Hubbard U or long-range dispersion forces. VASP gives the energies, forces and stresses, and our own optimiser moves the atoms and the cell, with the stress corrected for the finite cutoff.", "caveats": ["This is the tetragonal Cd₃P₂, of the Zn₃P₂ type. It has also been described as cubic."]}, "values": {"volume_Å3_per_atom": 23.78, "density_g_per_cm3": 5.58, "formation_energy_eV_per_atom": -0.151, "cohesive_energy_eV_per_atom": 2.15, "band_gap_eV": 0.38, "least_direct_gap_eV": 0.38, "magnetic_order": "none"}, "structure": {"origin_choice": 2, "cell": {"a": 8.788, "c": 12.315}, "sites": [["Cd", "8g", 0.25, 0.0407, 0.1327], ["Cd", "8g", 0.25, 0.5067, 0.3997], ["Cd", "8g", 0.25, 0.5365, 0.8509], ["P", "4c", 0.75, 0.25, 0.0068], ["P", "4d", 0.25, 0.25, 0.4903], ["P", "8f", 0.0075, 0.9925, 0.25]], "relaxed_in": "r²SCAN", "starting_structure": "a calculated one from the Materials Project", "before_relaxation": {"space_group": "P4_2/nmc", "origin_choice": 2, "cell": {"a": 8.803, "c": 12.35}, "sites": [["Cd", "8g", 0.25, 0.0389, 0.1323], ["Cd", "8g", 0.25, 0.5069, 0.4002], ["Cd", "8g", 0.25, 0.5353, 0.8505], ["P", "4c", 0.75, 0.25, 0.0078], ["P", "4d", 0.25, 0.25, 0.4909], ["P", "8f", 0.0075, 0.9925, 0.25]]}}, "notes_on_the_results": {"notes": ["Relaxed Cd₃P₂: space group P4_2/nmc, 40 atoms in the primitive cell, 23.78 Å³ per atom, 5.58 g/cm³", "Neighbours: Cd1 has 4 P (1 at 2.54, 2 at 2.61 and 1 at 3.08 Å) [CdP₄ tetrahedron, uneven bonds, angles 100 to 120°]. Cd2 has 4 P (1 at 2.51, 1 at 2.52 and 2 at 2.82 Å) [CdP₄ tetrahedron, uneven bonds, angles 98 to 122°]. Cd3 has 4 P (1 at 2.57, 2 at 2.61 and 1 at 3.05 Å) [CdP₄ tetrahedron, uneven bonds, angles 98 to 120°]. P1 has 6 Cd (2 at 2.51, 2 at 2.57 and 2 at 3.08 Å). P2 has 6 Cd (2 at 2.52, 2 at 2.54 and 2 at 3.05 Å). P3 has 6 Cd (4 at 2.61 and 2 at 2.82 Å). The shortest Cd–Cd distance is 3.31 Å.", "Formation energy: −0.151 eV per atom, from hcp Cd (space group P6_3/mmc) and black P (space group Cmce; measured enthalpies usually start from red P or else from white P, which lies higher).", "Magnetism: no moments survive from a start with parallel spins.", "Band gap (r²SCAN): 0.38 eV, direct, at Γ."]}, "run_times": {"this_calculation": ["The learned potential PET-MAD, first guess at the structure, which DFT may not use (40 atoms): 13 s on 4 vCPUs (AMD EPYC).", "VASP, r²SCAN single point (40 atoms, 8 k-points, spin-polarised, light settings): 20 min on 4 vCPUs (Intel Xeon).", "VASP, r²SCAN single point, 2 runs (40 atoms): 8.8 min (32 k-points) and 12 min (36 k-points) on 16 vCPUs (AMD EPYC).", "The learned potential PET-OMat, finite-difference Hessian to precondition DFT's relaxation (40 atoms): 10 s on 4 vCPUs (AMD EPYC).", "VASP, r²SCAN relaxation (40 atoms, 18 k-points, 3 steps): 16 min on 16 vCPUs (AMD EPYC).", "VASP, r²SCAN single point with band energies (40 atoms, 36 k-points, bands at 39 k-points): 30 min on 16 vCPUs (AMD EPYC).", "Together these used 19 vCPU-hours."]}}